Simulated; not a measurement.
{"formula": "PtAg4Zn5", "space_group": "P4/mmm", "property": "optical response and colour of a metal", "method": {"name": "r²SCAN", "program": "dft", "known_error": "In our tests on 21 metals, its reflectance near 633 nm missed the measured one by 4 percentage points in the median, but by 19 to 28 in copper, TiN and AuAl₂, and in an earlier test by 38 in VN."}, "notes": ["The spectrum is that of independent particles, without local fields or spin–orbit coupling. The free electrons' damping isn't calculated, but taken as 0.1 eV. The transitions between bands are smeared by 0.1 eV, and their lifetimes, which would smooth peaks and dips, are left out.", "A reflectance is a flat surface's at normal incidence, and the colour is that of its mirror reflection in daylight. They and ε are means over polarisations. The film is free-standing and has that mean ε, and the sunlight is AM1.5G. The sphere is far smaller than the wavelength, and a value for a range is a mean over photon energy.", "r²SCAN puts the filled d bands of Ag too high, so any transitions from them begin too low, in a true metal by some tenths of an eV.", "The lowest plasmon is taken as the first energy at which ε₁ rises through zero with an ε₂ under 2, or under 5 if that zero is sharp."], "structure": {"cell": {"a": 2.891, "c": 18.267}, "sites": [["Pt", "1a", 0, 0, 0], ["Ag", "2g", 0, 0, 0.1961], ["Ag", "2g", 0, 0, 0.3988], ["Zn", "1d", 0.5, 0.5, 0.5], ["Zn", "2h", 0.5, 0.5, 0.0923], ["Zn", "2h", 0.5, 0.5, 0.2977]], "relaxed_in": "r²SCAN", "starting_structure": "a calculated one from the Alexandria database"}, "values": {"unscreened_plasma_energy_of_free_electrons_eV": 8.09, "least_unscreened_plasma_energy_over_polarisations_eV": 7.9, "polarisation_of_plasmon_and_onset": "none, as they are those of the mean ε", "lowest_plasmon_eV": null, "interband_onset_eV": null, "reflectance_percent": {"450 nm": 59, "550 nm": 66, "633 nm": 74, "650 nm": 76}, "permittivity_at_633_nm": {"ε1": -13, "ε2": 9.4}, "interband_ε2": {"0.5 eV": 69, "0.75 eV": 24, "1 eV": 15, "1.25 eV": 10, "1.5 eV": 6.7, "2 eV": 8.6, "3 eV": 8.5, "5 eV": 4.5}, "plasmonic_quality_−ε1/ε2_at_633_nm": 1.4, "colour_CIELAB": {"L*": 85, "a*": 3, "b*": 7, "C*": 7}, "sunlight_absorbed_by_an_opaque_piece_percent": 21, "daylight_through_a_10_nm_film_percent": 35, "width_of_hyperbolic_range_eV": 0.0, "absorption_of_a_small_sphere_in_water_um2_per_um3": {"400 to 700 nm": 22, "700 to 1350 nm": 1.8}, "mean_interband_ε2_from_800_to_2500_nm": 20}, "ground_state": {"method": "r²SCAN", "program": "dft", "energy_above_hull_meV_per_atom": 51, "magnetic_order": "none"}, "notes_on_the_results": {"notes": ["The free electrons' plasma energy is 8.09 eV (7.9 across c and 8.4 along c). The mean ε₁ first rises through zero at 9.11 eV, but with an ε₂ of 2.4 that is too damped to count as a plasmon. With such a loss a zero counts only if its width is under a fifth of its energy, and this one's width is 7.81 eV. The mean ε has no plasmon up to 23 eV.", "Up to 8 eV, the mean ε₂ of the transitions between bands has a local peak of 9.3 at 2.4 eV. It is already over 1 at 0.3 eV, the lowest energy that is looked at, so no onset is given.", "At 633 nm, depending on the polarisation, it reflects 72% across c and 79% along c, a contrast of 7 points.", "The absorption of a small sphere of it in water has no strong, clear peak between 0.5 and 5 eV, but rises to 106 μm² per μm³ by 5 eV. The sphere's plasmon needs ε₁ near −3.5 and a small ε₂."]}, "run_times": {"this_property": ["r²SCAN single point with independent-particle optics (10 atoms, 484 k-points, 242-point k-mesh for the optics, 131 bands, k·p interpolation between the k-points): 86 s on 4 vCPUs (AMD EPYC)."]}}